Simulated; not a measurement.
{"formula": "Nb6Al7", "space_group": "R-3m", "property": "electric field gradients and quadrupole couplings", "method": {"name": "r²SCAN", "program": "dft", "known_error": "In our tests on 74 crystals, 83 quadrupole couplings of various elements lay typically 10% from the measured ones, and within 25% four times in five, though small ones can be far off."}, "notes": ["The gradients are for atoms at rest. Vzz is the tensor's principal value of largest size. A coupling is the size of eQVzz/h, for the isotope's tabulated quadrupole moment Q (Stone, IAEA, INDC(NDS)-0833, 2021). A site's number counts its element's sites in the structure's order."], "caution": "Some of these results are doubtful; see the notes after them.", "structure": {"cell": {"a": 5.165, "c": 27.448}, "sites": [["Nb", "6c", 0, 0, 0.1661], ["Nb", "6c", 0, 0, 0.3521], ["Nb", "6c", 0, 0, 0.4549], ["Al", "3a", 0, 0, 0], ["Al", "18h", 0.1643, 0.8357, 0.7451]], "relaxed_in": "r²SCAN", "starting_structure": "a guess, made by putting other elements into another crystal's structure, and relaxing or resizing it with learned potentials"}, "values": {"sites": {"Nb1": {"Vzz_1e21_V_per_m2": 4.12, "asymmetry": 0.0, "isotope": "93Nb", "quadrupole_coupling_size_MHz": 31.9, "highest_NQR_line_MHz": 5.32}, "Nb2": {"Vzz_1e21_V_per_m2": -2.38, "asymmetry": 0.0, "isotope": "93Nb", "quadrupole_coupling_size_MHz": 18.4, "highest_NQR_line_MHz": 3.07}, "Nb3": {"Vzz_1e21_V_per_m2": 12.2, "asymmetry": 0.0, "isotope": "93Nb", "quadrupole_coupling_size_MHz": 94.1, "highest_NQR_line_MHz": 15.7}, "Al1": {"Vzz_1e21_V_per_m2": 0.1, "asymmetry": 0.0, "Vzz_axis": "along c", "isotope": "27Al", "quadrupole_coupling_size_MHz": 0.357, "highest_NQR_line_MHz": 0.107}, "Al2": {"Vzz_1e21_V_per_m2": 0.63, "asymmetry": 0.59, "Vzz_axis": "at right angles to c", "isotope": "27Al", "quadrupole_coupling_size_MHz": 2.22, "highest_NQR_line_MHz": 0.629}}}, "ground_state": {"method": "r²SCAN", "program": "dft", "energy_above_hull_meV_per_atom": 25, "magnetic_order": "none"}, "notes_on_the_results": {"notes": ["By Löwdin's projections, Al1's p orbital along the axis of Vzz holds 0.70 electrons, and the two across it 0.80 each on average; Al2's p orbital along the axis of Vzz holds 0.70 electrons, and the two across it 0.82 each on average. These counts move charge from anions to cations, so they compare only between sites with like neighbours, and to about 0.03 electron. In our tests an imbalance of under 0.2 electron followed the gradient poorly.", "At Nb1, Nb2 and Nb3, a coarser mesh of k-points may change the gradient by up to a quarter, or by 0.04 × 10²¹ V/m² where it is small."]}, "run_times": {"this_property": ["r²SCAN single point with electric field gradients (13 atoms, 1,323 k-points): 9 s on 16 vCPUs (AMD EPYC).", "r²SCAN single point with electric field gradients (13 atoms, 500 k-points): 10 s on 4 vCPUs (AMD EPYC).", "r²SCAN single point (13 atoms, 500 k-points): 17 s on 4 vCPUs (AMD EPYC).", "Together these used 4.2 vCPU-minutes."]}}